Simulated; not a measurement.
{"formula": "Na2MnGe2Se6", "space_group": "I4/mcm", "property": "a calculation that gave no result", "of": "relaxed structure and ground state", "method": {"name": "OFR2", "program": "VASP 6.6.1", "in_general": "The crystal is relaxed with density functional theory in VASP, a plane-wave PAW code, using OFR2, a meta-GGA functional that takes the density's Laplacian in place of the orbitals' kinetic energy, with spin. DFT starts from a learned potential's guess (PET-MAD or PET-OMat) where that lies near the starting structure, and from the starting structure too where the guess goes far. A few collinear magnetic orders are tried wherever a moment survives, and the relaxation keeps the starting symmetry unless such an order lowers it. All this is at 0 K, for perfectly ordered crystals, without zero-point energy, spin–orbit coupling, a Hubbard U or long-range dispersion forces. VASP gives the energies, forces and stresses, and our own optimiser moves the atoms and the cell, with the stress corrected for the finite cutoff. In our tests 14 of 17 magnets with up to four atoms gave a result, for 4 to 38 core-hours each, and most larger ones hadn't after three hours on 16 CPUs. Its stress missed its energy's slope by enough to move the volumes of elemental H, Mn and Fe by 4 to 5%, and its forces on Zr were noisy by up to 0.08 eV/Å. Two elements that it doesn't take here converged in it to energies that seem too low by over 0.1 eV per atom, and a compound could do the same."}, "notes": ["Its times may leave out other runs that it had begun."], "structure": {"relaxed_in": null, "starting_structure": "a measured one from the Crystallography Open Database", "before_relaxation": {"space_group": "I4/mcm", "cell": {"a": 7.772, "c": 19.077}, "sites": [["Na", "8f", 0, 0, 0.113], ["Mn", "4b", 0, 0.5, 0.25], ["Ge", "8g", 0, 0.5, 0.0842], ["Se", "8h", 0.1624, 0.6624, 0], ["Se", "16l", 0.1705, 0.6705, 0.3423]]}}, "notes_on_the_results": {"notes": ["The electrons did not reach self-consistency."]}, "run_times": {"this_calculation": ["VASP, OFR2 single point, 2 runs (22 atoms, 9 k-points, spin-polarised, light settings): 6.8 to 12 min each on 16 vCPUs.", "The learned potential PET-OMat, finite-difference Hessian to precondition DFT's relaxation, 3 runs (22 atoms): 9 to 13 s each on 4 vCPUs (AMD EPYC), summing to 34 s.", "VASP, OFR2 relaxation, with its SCF unconverged, 4 runs (22 atoms, 9 k-points, spin-polarised): 80 min to 3.8 h each on 16 vCPUs (AMD EPYC), summing to 8.2 h.", "VASP, check of an input that wasn't run, unfinished, 2 runs: 1 to 2 s each on 16 vCPUs (AMD EPYC).", "VASP, OFR2 relaxation (22 atoms, 9 k-points, spin-polarised, 4 steps): 94 min on 16 vCPUs (Intel Xeon).", "Together these used 162 vCPU-hours."]}}